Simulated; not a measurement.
{"formula": "SrAl4O7", "space_group": "C2/c", "property": "dielectric response", "method": {"name": "r²SCAN perturbation theory, at 0 K", "program": "dft", "known_error": "In our tests against measurements, in r²SCAN, electronic permittivities of main-group and closed-shell compounds were typically 4% too high (65 crystals), and static ones under 20 were 4% off (85, mostly measured at room temperature)."}, "notes": ["The indices and the reflectance, at normal incidence, hold well below the gap and above the vibrations, and the polarisability is by Clausius and Mossotti's relation. A single permittivity is a mean over directions, and the single index and the reflectance follow from the mean electronic permittivity. The principal indices are listed lowest first, and the birefringence is their spread.", "Tensors have x along a and y in the plane of a and b, and a Born tensor is that of the atom at its site's listed position, with a row for each direction of the field. An element's sites are numbered in the structure's order.", "The listed frequencies are harmonic, at Γ and transverse, with each degenerate set given once. Stability away from Γ wasn't calculated.", "The remaining notes are on the crystal's structure and ground state.", "The gap in r²SCAN is typically 20 to 30% too narrow, by our tests."], "values": {"static_permittivity": 7.19, "electronic_permittivity": 2.66, "ionic_permittivity": 4.53, "refractive_index": 1.63, "principal_refractive_indices": [1.617, 1.623, 1.651], "birefringence": 0.034, "reflectance_below_the_gap": 0.057, "electronic_polarisability_Å3_per_formula_unit": 13.4, "static_permittivity_tensor": [[6.66, 0, 0.41], [0, 5.84, 0], [0.41, 0, 9.07]], "electronic_permittivity_tensor": [[2.63, 0, 0.04], [0, 2.64, 0], [0.04, 0, 2.71]], "born_charges_e": [{"site": "Sr", "mean": 2.4, "tensor": [[2.16, 0, 0.08], [0, 2.5, 0], [0.09, 0, 2.53]]}, {"site": "Al1", "mean": 2.63, "tensor": [[2.63, -0.05, 0.02], [-0.06, 2.51, 0.02], [0, -0.05, 2.76]]}, {"site": "Al2", "mean": 2.54, "tensor": [[2.49, -0.12, 0.06], [-0.1, 2.49, -0.1], [0.08, -0.05, 2.63]]}, {"site": "O1", "mean": -1.85, "tensor": [[-2.12, 0, -0.09], [0, -1.71, 0], [-0.05, 0, -1.7]]}, {"site": "O2", "mean": -1.82, "tensor": [[-1.73, 0, 0.23], [0.01, -1.65, 0.23], [0.22, 0.23, -2.08]]}, {"site": "O3", "mean": -1.81, "tensor": [[-1.34, 0.14, -0.18], [0.16, -2.37, -0.04], [-0.18, -0.02, -1.72]]}, {"site": "O4", "mean": -1.82, "tensor": [[-2.07, 0.29, -0.12], [0.27, -1.37, -0.19], [-0.14, -0.17, -2.0]]}], "infrared_active_frequencies_cm-1": [120, 153, 157, 168, 178, 191, 215, 252, 272, 308, 308, 318, 343, 357, 384, 387, 414, 441, 527, 550, 582, 625, 640, 675, 685, 730, 737, 757, 825, 863, 894, 921, 963], "permittivity_that_each_adds": [0.57, 0.04, 0.49, 1.31, 0.03, 0.0, 0.01, 0.01, 0.24, 0.05, 0.05, 0.0, 0.02, 0.08, 0.0, 0.23, 0.05, 0.12, 0.11, 0.16, 0.0, 0.08, 0.02, 0.2, 0.0, 0.06, 0.0, 0.24, 0.13, 0.05, 0.03, 0.13, 0.0], "other_optical_frequencies_cm-1": [100, 108, 118, 129, 160, 171, 191, 194, 218, 239, 242, 262, 289, 310, 342, 344, 390, 398, 398, 432, 435, 561, 566, 616, 651, 658, 665, 680, 708, 751, 787, 825, 846, 869, 923, 956], "highest_polar_longitudinal_frequency_cm-1": 1016}, "measured": ["Measured: refractive index 1.614 (at 589 nm, least principal value).", "Measured: refractive index 1.623 (at 589 nm, middle principal value)."], "structure": {"cell": {"a": 13.058, "b": 9.03, "c": 5.549, "beta": 106.17}, "sites": [["Sr", "4e", 0, 0.1894, 0.25], ["Al", "8f", 0.1214, 0.4402, 0.7654], ["Al", "8f", 0.1686, 0.0867, 0.7941], ["O", "4e", 0, 0.4749, 0.25], ["O", "8f", 0.119, 0.0377, 0.045], ["O", "8f", 0.1249, 0.259, 0.6704], ["O", "8f", 0.1903, 0.445, 0.097]], "relaxed_in": "r²SCAN", "starting_structure": "a measured one from the Crystallography Open Database"}, "ground_state": {"method": "r²SCAN", "program": "dft", "energy_above_hull_meV_per_atom": 12, "magnetic_order": "none"}, "notes_on_the_results": {"notes": ["Of the 4.53 that the ions add to the mean permittivity, 1.31 comes from the vibration at 168 cm⁻¹ (kinetic energy 79% O and 19% Sr), 0.57 from that at 120 cm⁻¹ (58% Sr, 28% O and 14% Al) and 0.49 from that at 157 cm⁻¹ (69% Sr, 19% O and 12% Al). The polar vibrations' mean frequency, weighted by what each adds and taken over inverse squares, is 195 cm⁻¹.", "The lowest optical vibration's kinetic energy is 47% Sr, 39% O and 14% Al, and the highest one's 76% O and 24% Al.", "The structure's symmetry forbids piezoelectricity."]}, "run_times": {"this_property": ["r²SCAN DFPT Γ-point phonons, permittivity and Born charges with their ground state (24 atoms, 32 k-points, 64-point k-mesh for the field's response in a reduced basis): 5.2 min on 16 vCPUs (AMD EPYC)."]}}